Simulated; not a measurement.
{"formula": "TmFe4Si2", "space_group": "Pnnm", "property": "Bader charges", "method": {"name": "r²SCAN, with Bader's analysis of the density", "program": "our DFT code", "known_error": "In our tests on ten compounds of lanthanides with 4f in the core, our DFT code's charge on the lanthanide was 0.03 to 0.08 e higher than VASP's, and no other element's differed by more."}, "notes": ["Sites are numbered by element in the order of the structure's list, and are given only where an element's atoms differ by 0.05 e or more.", "A Bader charge is not an oxidation state: in a salt it's usually smaller, and in an alloy it also counts how the atoms share the space.", "Our own script averages the atoms' charges, and gives any maximum of the density on a bond between two like atoms of a non-metal or metalloid to those atoms.", "Electrons between the atoms, as in an electride, count as an atom's unless the density has a maximum there.", "The remaining notes are on the crystal's structure and ground state.", "Tm is calculated as trivalent, with its 4f electrons held in the core, so their moment and levels are left out. Its PAW file is pslibrary's, regenerated with an added f projector that was set by agreement with VASP.", "r²SCAN puts the magnetic metals Cr, Fe and Co too low in energy beside many of their compounds, so one that has been made can seem unstable, most of all where that element is among its competing phases.", "r²SCAN can give a metal moments that are too large, or that the real one lacks, and can choose the wrong order."], "caution": "The crystal's structure or ground state is in some doubt; see the notes after the results.", "structure": {"cell": {"a": 6.478, "b": 7.535, "c": 3.992}, "sites": [["Tm", "2a", 0, 0, 0], ["Fe", "4g", 0.1467, 0.3762, 0], ["Fe", "4g", 0.4402, 0.1524, 0], ["Si", "4g", 0.2477, 0.6842, 0]], "relaxed_in": "r²SCAN", "starting_structure": "a calculated one from the Materials Project"}, "values": {"mean_charges_e": {"Tm": 1.6, "Fe": -0.07, "Si": -0.67}, "charges_of_unlike_sites_e": {"Fe1": 0.05, "Fe2": -0.18}, "mean_basin_volumes_Å3": {"Tm": 14.3, "Fe": 12.6, "Si": 16.4}}, "ground_state": {"method": "r²SCAN", "program": "our DFT code", "energy_above_hull_meV_per_atom": 12, "magnetic_order_without_4f_moments": "ferromagnetic", "kind_of_order_is_decided_in_this_method": false}, "notes_on_the_results": {"notes": ["The remaining notes are on the crystal's structure and ground state.", "The crystal's relaxation began in space group P4_2/mnm with 14 atoms in the primitive cell, and didn't keep that symmetry.", "The magnetic order is undecided, since the lowest states are too close to rank with confidence."]}, "run_times": {"this_property": ["Our DFT code, r²SCAN single point with Bader charges (14 atoms, 448 k-points, spin-polarised): 59 s on 16 vCPUs (AMD EPYC)."]}}